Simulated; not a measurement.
{"formula": "BaMg3Ag2", "space_group": "P6/mmm", "property": "relaxed structure and formation energy", "method": {"name": "r²SCAN", "program": "dft", "known_error": "On alloys and other crystals with few anions or none in our tests, it missed measured formation enthalpies by 0.05 eV per atom and volumes by 1.5% on average. Its competing phases and elements may have used any of our builds. Put on one zero, their energies agreed within 0.13 meV per atom in nine of ten, but about one magnetic run in fifty ended in another state."}, "notes": ["A learned potential took the relaxation's first steps, and DFT finished it. No distortion of lower symmetry was looked for, except any that an order of spins or orbitals brings, so the crystal may be unstable against one.", "The hull is built from a list of measured and predicted phases of these elements, in the same method. Most of those were relaxed by a learned potential and then loosely by DFT, which in a few left the potential's cell as it was.", "In our tests the cohesive energies of 22 transition metals missed by 0.4 eV per atom on average, and a compound carries its elements' errors in proportion.", "The states at the Fermi level are averaged over about 0.1 eV.", "A label such as Ba1 counts that element's sites, in the structure's order.", "The formation energy is relative to bcc Ba, hcp Mg and fcc Ag.", "Our list of phases has no other structure of this formula, so none was compared."], "structure": {"cell": {"a": 10.699, "c": 4.637}, "sites": [["Ba", "1a", 0, 0, 0], ["Ba", "2d", "1/3", "2/3", 0.5], ["Mg", "3f", 0.5, 0, 0], ["Mg", "6k", 0.3009, 0, 0.5], ["Ag", "6l", 0.1863, 0.3726, 0]], "relaxed_in": "r²SCAN", "before_relaxation": {"source": "a calculated one from the Alexandria database", "space_group": "P6/mmm", "cell": {"a": 10.778, "c": 4.647}, "sites": [["Ba", "1a", 0, 0, 0], ["Ba", "2d", "1/3", "2/3", 0.5], ["Mg", "3f", 0.5, 0, 0], ["Mg", "6k", 0.3009, 0, 0.5], ["Ag", "6l", 0.1867, 0.3734, 0]]}}, "values": {"formation_energy_eV_per_atom": -0.197, "energy_above_hull_meV_per_atom": 6, "cohesive_energy_eV_per_atom": 2.35, "band_gap_eV": 0.0, "states_at_fermi_level_per_eV_per_atom": 0.52, "unenhanced_sommerfeld_coefficient_mJ_per_K2_per_mol_of_atoms": 1.23, "density_g_per_cm3": 4.62, "volume_Å3_per_atom": 25.54, "magnetic_order": "none", "dimensions_of_bonding": 3, "is_polar": false, "nearest_neighbours_Å": {"Mg–Ag": 2.9, "Ba–Ag": 3.45}, "neighbours": {"Ba1": "6 Ag at 3.45 Å and 12 Mg at 3.97 Å", "Ba2": "6 Ag at 3.58 Å and 12 Mg (6 at 3.75 and 6 at 3.86 Å)", "Mg1": "4 Ag at 2.92 Å, 4 Mg at 3.15 Å and 4 Ba at 3.86 Å", "Mg2": "4 Ag at 2.90 Å, 4 Mg (2 at 3.15 and 2 at 3.22 Å) and 4 Ba (2 at 3.75 and 2 at 3.97 Å)", "Ag": "6 Mg (4 at 2.90 and 2 at 2.92 Å), 3 Ba (1 at 3.45 and 2 at 3.58 Å) and 2 Ag at 3.45 Å"}, "lowest_mixture_of_other_formulas": [{"formula": "BaMg4Ag2", "space_group": "P4_2/mnm", "share_of_atoms": 0.875, "formation_energy_eV_per_atom": -0.191, "structure_is_from": "Alexandria"}, {"formula": "BaAg2", "space_group": "P6/mmm", "share_of_atoms": 0.125, "formation_energy_eV_per_atom": -0.291, "structure_is_from": "the Materials Project"}], "energy_above_that_mixture_meV_per_atom": 6}, "notes_on_the_results": {"notes": ["The BaAg₂ in the mixture lies 7 meV per atom below a measured form, which is in space group Imma (COD 2009180).", "The relaxed crystal is itself among the listed phases, one from Alexandria.", "No lower state came from starting with parallel spins."]}, "run_times": {"relaxation_and_ground_state": ["The learned potential PET-MAD, first guess at the structure, which DFT may not use (18 atoms): 20 s on 4 vCPUs (AMD EPYC).", "r²SCAN single point, 4 runs (18 atoms): from 13 s (128 k-points, light settings) to 64 s (128 k-points, spin-polarised, light settings) on 4 vCPUs (Intel Xeon), summing to 2.9 min.", "r²SCAN single point (18 atoms, 275 k-points): 7 s on 16 vCPUs (AMD EPYC).", "r²SCAN relaxation, 2 runs (18 atoms, 5 steps): 50 s (128 k-points) and 55 s (275 k-points) on 4 vCPUs (Intel Xeon 6975P-C).", "r²SCAN single point with band energies (18 atoms, 144 k-points, bands at 56 k-points): 85 s on 4 vCPUs (Intel Xeon Platinum 8488C).", "Together these used 28 vCPU-minutes."]}}